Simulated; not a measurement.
{"series": "Al(C2H5)3Cl* + TiCl3* → Al(C2H5)2Cl* + Ti(C2H5)Cl3*, on the clean faces of conductors", "what_changes": "the face", "about": "These values are gathered from the members' own records, and the series may have further members that aren't given here. A pair of members is compared in the methods that have both. The methods disagree on it if two put it in opposite orders, each by more than any stated margin, and it's otherwise too close to tell if one is within that margin. Signs are counted likewise. A percentage is null where the mean size is within the margin. Agreement between methods doesn't show that they're right.", "quantities": [{"quantity": "the reaction's energy, in eV", "methods_and_checks": ["Plane-wave PAW DFT. rev-vdW-DF2 made the structures and vibrations, from starts that learned potentials proposed, and r²SCAN+rVV10, optB88-vdW and RPBE are single points on those structures. optB88-vdW is close kin to rev-vdW-DF2, so their agreement shows little, and RPBE has no dispersion, so it binds large fragments too weakly. A star marks what is adsorbed. Each fragment is alone in its cell on a clean face, where a film that grows is crowded and rough. Energies are electronic, with no zero-point energy unless they say so. Against 9 binding energies of H, O and small molecules on Ru, Rh and Ir, derived from measurements, the mean absolute error was 0.33 eV (29% of the mean size) in rev-vdW-DF2, 0.49 (43%) in r²SCAN+rVV10, 0.33 (29%) in optB88-vdW and 0.29 (25%) in RPBE. In rev-vdW-DF2, all of them were too strong. RPBE's error is mostly that of NH₃ and two alkanes, which it binds too weakly or not at all. In rev-vdW-DF2, 7 differences between them of over 0.2 eV (0.61 on average) were 25% off, and 100% had the right sign. So rev-vdW-DF2 missed our pass mark (0.2 eV and 25%, with differences under 50% off and 85% right in sign). Trends between faces are barely tested. No measured case had a halogen, a precursor or a large ligand, or was on Mo or a compound. In all 26 whole reactions that were checked against tabulated enthalpies (of metal halides, carbonyls and RuO₄), all four methods put the way from the gaseous precursor to the film too far uphill, by a mean 1.6 to 1.9 eV a molecule (47% to 57% of the mean size). Their spread doesn't show this error, and how it's shared among the steps is unknown."], "members": [{"member": "Al₃Ti(110)", "note": "TiCl3* has a moment in r²SCAN+rVV10 that differs from rev-vdW-DF2's by over 2 μB, so that energy may include the slab's own magnetism.", "rev-vdW-DF2": -0.67, "r²SCAN+rVV10": -0.63, "optB88-vdW": -0.54, "RPBE": -0.23}, {"member": "γ-TiAl(110)", "note": "TiCl3* has a moment, but r²SCAN+rVV10 would make the whole slab a magnet. So that method ran without spin, and its energy includes rev-vdW-DF2's change with spin, of -0.01 eV. TiCl3* has a moment in RPBE that differs from rev-vdW-DF2's by over 2 μB, so that energy may include the slab's own magnetism.", "rev-vdW-DF2": -0.86, "r²SCAN+rVV10": -1.06, "optB88-vdW": -0.71, "RPBE": -0.36}], "agreement": {"margin": 0.05, "all methods but RPBE": {"on_each_member's_sign": {"agree": 2, "disagree": 0}, "on_each_pair's_order": {"agree": 1, "disagree": 0}}, "all methods": {"on_each_member's_sign": {"agree": 2, "disagree": 0}, "on_each_pair's_order": {"agree": 1, "disagree": 0}}, "r²SCAN+rVV10 against rev-vdW-DF2": {"on_each_member's_sign": {"agree": 2, "disagree": 0}, "on_each_pair's_order": {"agree": 1, "disagree": 0}, "mean_difference": -0.08, "mean_absolute_difference_as_percent_of_the_mean_size": 15.7, "mean_absolute_difference_in_changes_between_members_as_percent_of_their_mean_size": 126.3}, "optB88-vdW against rev-vdW-DF2": {"on_each_member's_sign": {"agree": 2, "disagree": 0}, "on_each_pair's_order": {"agree": 1, "disagree": 0}, "mean_difference": 0.14, "mean_absolute_difference_as_percent_of_the_mean_size": 18.3, "mean_absolute_difference_in_changes_between_members_as_percent_of_their_mean_size": 10.5}, "RPBE against rev-vdW-DF2": {"on_each_member's_sign": {"agree": 2, "disagree": 0}, "on_each_pair's_order": {"agree": 1, "disagree": 0}, "mean_difference": 0.47, "mean_absolute_difference_as_percent_of_the_mean_size": 61.4, "mean_absolute_difference_in_changes_between_members_as_percent_of_their_mean_size": 31.6}}}, {"quantity": "the barrier, as the rise from the reactants to the highest of them, the top and the products, in eV", "methods_and_checks": ["Plane-wave PAW DFT. rev-vdW-DF2 made the structures and vibrations, from starts that learned potentials proposed, and r²SCAN+rVV10, optB88-vdW and RPBE are single points on those structures. optB88-vdW is close kin to rev-vdW-DF2, so their agreement shows little, and RPBE has no dispersion, so it binds large fragments too weakly. A star marks what is adsorbed. Each fragment is alone in its cell on a clean face, where a film that grows is crowded and rough. Energies are electronic, with no zero-point energy unless they say so. Against 15 barriers of small molecules on Ru, Rh, Ir and NiAl, derived from measurements (three are those of functionals that match molecular beams, one of them RPBE), the mean absolute error was 0.41 eV (46% of the mean size) in rev-vdW-DF2, 0.50 (55%) in r²SCAN+rVV10, 0.35 (39%) in optB88-vdW and 0.16 (18%) in RPBE. On average rev-vdW-DF2 put the 7 from the gas 0.56 eV (77%) too low, the 5 splittings on the surface 0.29 eV (31%) too low and the 3 recombinations 0.28 eV (22%) too high. In rev-vdW-DF2, 29 differences between them of over 0.2 eV (0.87 on average) were 58% off, and 86% had the right sign. So rev-vdW-DF2 missed our pass mark (0.2 eV and 25%, with differences under 50% off and 85% right in sign). RPBE met it. Trends between faces are barely tested. No measured case had a halogen, a precursor or a large ligand, or was on Mo or a silicide. In all 26 whole reactions that were checked against tabulated enthalpies (of metal halides, carbonyls and RuO₄), all four methods put the way from the gaseous precursor to the film too far uphill, by a mean 1.6 to 1.9 eV a molecule (47% to 57% of the mean size). Their spread doesn't show this error, and how it's shared among the steps is unknown."], "members": [{"member": "Al₃Ti(110)", "note": "TiCl3* has a moment in r²SCAN+rVV10 that differs from rev-vdW-DF2's by over 2 μB, so that energy may include the slab's own magnetism.", "r²SCAN+rVV10": 0.42, "RPBE": 0.76}, {"member": "γ-TiAl(110)", "note": "TiCl3* has a moment, but r²SCAN+rVV10 would make the whole slab a magnet. So that method ran without spin, and its energy includes rev-vdW-DF2's change with spin, of -0.01 eV. TiCl3* has a moment in RPBE that differs from rev-vdW-DF2's by over 2 μB, so that energy may include the slab's own magnetism. ", "r²SCAN+rVV10": 0.35, "optB88-vdW": 0.34, "RPBE": 0.72}]}]}